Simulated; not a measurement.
{"formula": "C8H16CuN8Ni", "space_group": "P-1", "property": "relaxed structure and formation energy", "method": {"name": "r²SCAN+rVV10", "program": "dft", "known_error": "On molecular and organic crystals with hydrogen in our tests, none with a Hubbard U, it put 14 formation energies 0.1 eV per atom below their measured enthalpies, and made volumes 5% too small, on average. Its competing phases and elements may have used one too. Put on one zero, their energies agreed within 0.13 meV per atom in nine of ten, but about one magnetic run in fifty ended in another state."}, "notes": ["The hull is built from a list of measured and predicted phases of these elements, in the same method. Most of those were relaxed by a learned potential and then loosely by DFT, which in a few left the potential's cell as it was.", "In our tests the cohesive energies of 22 transition metals missed by 0.4 eV per atom on average, and a compound carries its elements' errors in proportion.", "The formation energy leaves out zero-point energy, which matters with so much hydrogen, and in our tests those of compounds rich in N–H bonds lay 0.06 to 0.19 eV per atom below their measured enthalpies.", "An organic compound can lie far above the hull and still keep, since its bonds change only over high barriers.", "The groups are judged by their atoms' distances, and leave out bonds to metals.", "A label such as C1 counts that element's sites, in the structure's order.", "Our list of phases has no other structure of this formula, so none was compared.", "Without a U, the gap in r²SCAN+rVV10 of a compound with moments on an open d shell can be several times too narrow.", "r²SCAN+rVV10 can choose the wrong magnetic order, or give one to a crystal that really has none."], "caution": "Some of these results are doubtful; see the notes after them.", "values": {"formation_energy_eV_per_atom": -0.077, "energy_above_hull_meV_per_atom": 163, "cohesive_energy_eV_per_atom": 4.38, "band_gap_eV": 1.79, "gap_is_direct": false, "least_direct_gap_eV": 2.23, "density_g_per_cm3": 1.83, "volume_Å3_per_atom": 9.27, "magnetic_order": "ferromagnetic", "kind_of_order_is_decided_in_this_method": false, "net_moment_μB_per_formula_unit": 1.0, "covalent_groups_of_non_metals_per_formula_unit": {"C2H8N2": 2, "CN": 4}, "dimensions_of_bonding": 1, "is_polar": false, "nearest_neighbours_Å": {"N–H": 1.02, "C–H": 1.09, "C–N": 1.17, "Ni–C": 1.83, "Cu–N": 2.02}, "neighbours": {"Cu": "6 N (4 at 2.02 and 2 at 2.47 Å) [CuN₆ octahedron, uneven bonds, angles 85 to 95°]", "Ni": "4 C (2 at 1.83 and 2 at 1.84 Å) [NiC₄ square]", "C1 and C2": "2 H at 1.09 to 1.10 Å (109° apart), 1 N at 1.47 to 1.48 Å and 1 C at 1.51 Å (N–C–C 107 to 108°)", "C3 and C4": "1 N at 1.17 Å and 1 Ni at 1.83 to 1.84 Å (N–C–Ni 176 to 177°)", "N1 and N2": "2 H at 1.02 Å (107 to 109° apart), 1 C at 1.47 to 1.48 Å and 1 Cu at 2.02 Å (C–N–Cu 108°)", "N3": "1 C at 1.17 Å", "N4": "1 C at 1.17 Å and 1 Cu at 2.47 Å (C–N–Cu 123°)", "H1 and H4": "1 N at 1.02 Å, facing 1 N at 2.11 to 2.22 Å (N–H···N 155 to 161°)", "H2, H6, H7 and H8": "1 C at 1.09 to 1.10 Å", "H3 and H5": "1 N at 1.02 Å, facing 1 N at 2.27 to 2.48 Å (N–H···N 143 to 147°)"}, "lowest_mixture_of_other_formulas": [{"formula": "NH3", "space_group": "P2_13", "share_of_atoms": 0.49, "formation_energy_eV_per_atom": -0.365, "structure_is_from": "the Materials Project"}, {"formula": "C3H6N6", "space_group": "P2_1/c", "share_of_atoms": 0.257, "formation_energy_eV_per_atom": -0.23}, {"formula": "C", "share_of_atoms": 0.184}, {"formula": "Ni3CuN", "space_group": "Pm-3m", "share_of_atoms": 0.049, "formation_energy_eV_per_atom": -0.038, "structure_is_from": "the Materials Project"}, {"formula": "Cu", "share_of_atoms": 0.02}], "energy_above_that_mixture_meV_per_atom": 163}, "measured": ["Measured at an unlisted temperature: a = 6.505 Å, b = 7.290 Å, c = 7.965 Å, α = 106.67°, β = 91.46° and γ = 106.96° (Seitz et al., Zeitschrift für anorganische und allgemeine Chemie 627, 929, 2001; COD 1534777). The relaxed volume is 8.3% smaller. In the measured cell, the relaxed fractional coordinates put every atom but H within 0.17 Å of its measured place, and every H within 0.37 Å. A measured place of H is often rough, above all where it was found with X-rays, which hardly see H and put it too near the atom that it is bonded to. One C atom's nearest N in the measured crystal lies at 1.14 Å, and in the relaxed one those two lie 1.17 Å apart. Either the calculation or the measurement may be at fault, since published coordinates are often much less sure than the cell.", "Measured: volume 10.11 Å³/atom (diffraction)."], "structure": {"cell": {"a": 6.367, "b": 6.923, "c": 7.831, "alpha": 105.86, "beta": 91.54, "gamma": 107.15}, "sites": [["Cu", "1a", 0, 0, 0], ["Ni", "1h", 0.5, 0.5, 0.5], ["C", "2i", 0.2265, 0.0621, 0.7009], ["C", "2i", 0.2971, 0.2752, 0.8415], ["C", "2i", 0.2824, 0.5773, 0.4033], ["C", "2i", 0.4032, 0.247, 0.3226], ["N", "2i", 0.1132, 0.2819, 0.951], ["N", "2i", 0.1621, 0.898, 0.7937], ["N", "2i", 0.1444, 0.6174, 0.3324], ["N", "2i", 0.3412, 0.0918, 0.2037], ["H", "2i", 0.0103, 0.6997, 0.1232], ["H", "2i", 0.0805, 0.0489, 0.617], ["H", "2i", 0.0751, 0.7555, 0.7061], ["H", "2i", 0.1594, 0.4041, 0.0662], ["H", "2i", 0.3025, 0.8807, 0.844], ["H", "2i", 0.3365, 0.4028, 0.7784], ["H", "2i", 0.357, 0.042, 0.6169], ["H", "2i", 0.4436, 0.2923, 0.9275]], "relaxed_in": "r²SCAN+rVV10", "before_relaxation": {"source": "a measured one from the Crystallography Open Database", "space_group": "P-1", "cell": {"a": 6.505, "b": 7.29, "c": 7.965, "alpha": 106.67, "beta": 91.46, "gamma": 106.96}, "sites": [["Cu", "1a", 0, 0, 0], ["Ni", "1h", 0.5, 0.5, 0.5], ["C", "2i", 0.2143, 0.0618, 0.7036], ["C", "2i", 0.2707, 0.2655, 0.8382], ["C", "2i", 0.2891, 0.5755, 0.3967], ["C", "2i", 0.4104, 0.2546, 0.3193], ["N", "2i", 0.0919, 0.2637, 0.9469], ["N", "2i", 0.1605, 0.9092, 0.7962], ["N", "2i", 0.1609, 0.614, 0.3247], ["N", "2i", 0.352, 0.1085, 0.2051], ["H", "2i", 0.0058, 0.7288, 0.1075], ["H", "2i", 0.093, 0.0424, 0.6221], ["H", "2i", 0.0961, 0.8065, 0.7312], ["H", "2i", 0.1304, 0.3561, 0.0335], ["H", "2i", 0.2761, 0.9154, 0.8352], ["H", "2i", 0.2869, 0.367, 0.7805], ["H", "2i", 0.3362, 0.0505, 0.6407], ["H", "2i", 0.403, 0.2924, 0.9104]]}}, "notes_on_the_results": {"notes": ["DFT reaches this structure both by itself and after a learned potential has taken the relaxation's first steps. No distortion of lower symmetry was looked for, except any that an order of spins or orbitals brings, so the crystal may be unstable against one.", "The lowest orders that were compared lie within 1 meV per magnetic atom of each other, so in this method the crystal would order only below about 10 K, if at all, unless other pairs of spins couple more strongly.", "Its volume ends 8% smaller than in the measured structure from which it began. The calculation leaves out thermal and zero-point expansion.", "The strongest bonds, judged by their lengths, form chains, and the shortest contact between those is H–H at 1.92 Å. Between atoms other than H it is N–N at 3.07 Å.", "The formation energy is relative to fcc Cu, ferromagnetic fcc Ni, graphite, N₂ molecules and H₂ molecules.", "The magnetic order is undecided, since the lowest states are too close to rank with confidence.", "The gap depends on the order: in r²SCAN+rVV10 and on the same k-points, another state, with opposed spins and no net moment, has a gap that is 0.06 eV wider.", "The band gap runs from the top of the valence bands at the zone-boundary point k = (0.5, −0.5, 0) in the majority spin to the bottom of the conduction bands at the zone-boundary point k = (0, 0, 0.5) in the other. The least direct gap within one spin lies at the zone-boundary point k = (0, 0, 0.5). Here k is in the reciprocal axes of the conventional cell."]}, "run_times": {"relaxation_and_ground_state": ["The learned potential PET-OMat, first guess at the structure, which DFT may not use (34 atoms): 14 s on 4 vCPUs (Intel Xeon).", "r²SCAN+rVV10 single point, 17 runs: from 7 s (34 atoms, 36 k-points, light settings) to 25 s (68 atoms, 24 k-points, spin-polarised, light settings) on 16 vCPUs (AMD EPYC), summing to 3.8 min.", "r²SCAN+rVV10 relaxation, 6 runs (spin-polarised): from 12 s (34 atoms, 36 k-points, 2 steps) to 58 s (68 atoms, 72 k-points, 2 steps) on 16 vCPUs (AMD EPYC), summing to 3.2 min.", "r²SCAN+rVV10 single point with band energies, 2 runs (34 atoms, 144 k-points, spin-polarised): 30 s (bands at 51 k-points) and 43 s (bands at 124 k-points) on 16 vCPUs (AMD EPYC).", "Together these used 2.2 vCPU-hours."]}}